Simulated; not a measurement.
{"formula": "La2O3", "space_group": "P-3m1", "property": "point defect", "of": {"defect": "W on La's site"}, "method": {"name": "HSE06 supercell at one k-point, with the atoms relaxed from where r²SCAN left them after a search in PBEsol, and corrected for its size, with r²SCAN's changes of energy in a larger supercell of 120 atoms", "program": "VASP 6.6.1, with our DFT code for the band gap and the permittivities, and pydefect 0.10.1 for the correction", "known_error": "Twelve levels of V to Ni in five semiconductors, none an oxide or halide, lay 0.2 eV too near the valence band on average and up to 0.75; those tests had no larger supercell, no relaxation in the hybrid and no 4d or 5d guest. This method failed a later check on impurities of many sorts, though it would have passed without the cases in Ge. It missed 11 of 52 measured levels, and we allowed at most a fifth. With each missed one put at a band edge, it was off by 17% of the gap on average, and a guess of mid-gap by 24%. That leaves out 54 more, which it hadn't settled or hadn't been run for. Of the 33 in hosts other than Ge it missed 2, and was off by 9%, against that guess's 24%."}, "notes": ["Charges from +3 to −3 were calculated, in a supercell of 60 atoms whose images lie 10.0 Å apart. There, at one mean-value k-point, away from Γ, VASP relaxed 39 defect structures with PBEsol, and then, with r²SCAN, the best at each charge that the defect held. A relaxation stops, often at its first step in the second functional, once it is predicted to gain under 4 meV more in the first or 8 meV in the second, and that gain is counted. One that runs out of steps may have up to 50 meV left. The size correction (after Kumagai and Oba) uses a static permittivity of 26 to 27 by axis.", "Where W has a partly filled d or f shell, its levels are less sure, since its starting structures and spins come from semilocal functionals, and a hybrid too can misplace such a shell. Much of the conduction-band bottom lies on La, whose 4f levels r²SCAN misplaces, so the defect's levels are less sure than usual.", "Each charge's spin was chosen at a k-point that splits degenerate levels, and in PBEsol unless another came close there, so a higher one may be the true one. Only the nearest neighbours are listed, so longer bonds may be left out.", "Spin–orbit coupling is left out, though it is strong in the 5d shell of W, so any level or spin that involves that shell is less sure.", "The remaining notes are on the crystal's structure and ground state.", "The gap in r²SCAN is typically 20 to 30% too narrow, by our tests."], "caution": "Some of these results are doubtful; see the notes after them.", "values": {"host_band_gap_eV": 5.28, "stable_charges": null, "transition_levels": [{"charges": "+3/+2", "above_valence_band_eV": 3.17, "below_conduction_band_eV": 2.11}, {"charges": "+2/0", "above_valence_band_eV": null, "below_conduction_band_eV": null}, {"charges": "0/-1", "above_valence_band_eV": 4.21, "below_conduction_band_eV": 1.06}, {"charges": "-1/-3", "above_valence_band_eV": 4.61, "below_conduction_band_eV": 0.67}], "capture_of_a_carrier": {"charge_before": 2, "captures": "hole", "zero_phonon_line_eV": 3.17, "relaxation_energy_eV": 1.18, "mean_phonon_energy_meV": 66, "huang_rhys_factor": 17.9, "classical_barrier_to_nonradiative_capture_eV": 0.84, "emission_peak_if_radiative_eV": 1.99, "emission_width_at_300_K_eV": 0.71}}, "structure": {"cell": {"a": 3.935, "c": 6.126}, "sites": [["La", "2d", "1/3", "2/3", 0.2461], ["O", "1a", 0, 0, 0], ["O", "2d", "1/3", "2/3", 0.6461]], "relaxed_in": "r²SCAN", "starting_structure": "a calculated one from the Materials Project"}, "ground_state": {"method": "r²SCAN", "program": "our DFT code", "energy_above_hull_meV_per_atom": 0, "magnetic_order": "none"}, "notes_on_the_results": {"notes": ["VASP then relaxed the perfect cell and seven of the defect's structures in HSE06, on the same lattice. The perfect cell's atoms moved by up to 0.01 Å, which gained 0.01 eV, and the defect's structures were given the same moves beforehand. The valence-band top is the perfect cell's highest level, moved by r²SCAN's step from its k-point to the true top. The gap of 5.28 eV is HSE06's by our DFT code on r²SCAN's structure, less the 0.01 eV by which relaxing narrowed it at the cell's k-point.", "At a charge of +1 it was run only without spin, between two states that have spin. So a lower state there may have been missed, and the level that skips it isn't settled.", "With r²SCAN, VASP also relaxed the states that are stable or nearly so in a larger supercell, of 120 atoms whose images lie 13.6 Å apart, and corrected them likewise. That changed their energies by +0.03 eV at +3, −0.07 eV at +2, +0.03 eV at +1, +0.04 eV at 0, +0.07 eV at −1, +0.12 eV at −2 and +0.15 eV at −3. HSE06 wasn't run in that cell, and its energies at those charges are given the same changes.", "As the Fermi level rises through the gap, the defect's charge seems to go from +3 to +2, then 0, then −1, then −3. (+3/+2) lies 3.17 eV above the valence-band top and 2.11 eV below the conduction-band bottom. (+2/0) isn't settled, and came out 3.60 eV above the valence-band top and 1.68 eV below the conduction-band bottom. It takes more than one electron at once, but there the charge +1 lies 0.08 eV higher, so near that a negative U isn't shown. (0/−1) lies 4.21 eV above the valence-band top and 1.06 eV below the conduction-band bottom. (−1/−3) lies 4.61 eV above the valence-band top and 0.67 eV below the conduction-band bottom. It takes more than one electron at once, but there the charge −2 lies 0.02 eV higher, so near that a negative U isn't shown.", "Counting from the valence-band top, the study from r²SCAN's energies, in HSE06's gap of 5.29 eV on r²SCAN's structure, has (+3/+2) at 3.27 eV; (+2/0) at 3.62 eV; (0/−1) at 4.19 eV; (−1/−2) at 4.48 eV; (−2/−3) at 4.51 eV.", "At a charge of +3, it has 6 O at 1.93 to 1.98 Å, where La had 7 O at 2.36 to 2.73 Å (of which 1 O is now 3.82 Å away), and one O atom has moved 1.1 Å away from the defect's site. At a charge of +2, with one unpaired electron and 85% of the atoms' spin on one W, it has 6 O at 1.91 to 2.10 Å, where La had 7 O at 2.36 to 2.73 Å (of which 1 O is now 3.82 Å away), and one O atom has moved 1.1 Å away from the defect's site. At a charge of 0, with one unpaired electron and 83% of the atoms' spin on one W, it has 4 O at 1.88 to 2.03 Å, where La had 7 O at 2.36 to 2.73 Å (of which 3 O are now 3.47 to 3.77 Å away), and lies 1.0 Å off the site. At a charge of −1, with two unpaired electrons and 88% of the atoms' spin on one W, it has 4 O at 1.98 to 2.04 Å, where La had 7 O at 2.36 to 2.73 Å (of which 3 O are now 3.59 to 3.85 Å away), and lies 1.1 Å off the site. At a charge of −3, it has 3 O at 1.95 Å, where La had 7 O at 2.36 to 2.73 Å (of which 4 O are now 3.27 to 3.48 Å away), and lies 0.6 Å off the site, and one O atom has moved 1.5 Å away from the defect's site.", "The defect's own relaxation in HSE06 gained 0.03 eV at +3, 0.03 eV at +2, 0.01 eV at +1, 0.02 eV at 0, 0.02 eV at −1, 0.03 eV at −2 and 0.03 eV at −3.", "At a charge of +2 the defect can capture a hole from the valence-band top, which frees 3.17 eV. The atoms then move, by 2.5 amu^½ Å in mass-weighted distance, and give 1.18 eV to phonons, so the emission peaks at 1.99 eV. Of that relaxation, 0.39 eV is the correction for the cell's size, mostly for the ions' polarisation beyond it. The motion and its forces are only those within the cell. By the forces that set off that motion, the phonons' mean energy is 66 meV, and so the Huang–Rhys factor is 18. That makes the band 0.65 eV wide at half its height in the cold, and 0.71 eV at 300 K. The two states' parabolas cross 0.84 eV up, which is the classical barrier to capture without light. Any error in HSE06's gap passes into these energies. Stiff modes rule the phonons' mean energy, so the Huang–Rhys factor is a lower bound. This isn't the light of a transition within W's own d or f shells, which wasn't calculated. In our one test, HSE06 put the emission of C in GaN 0.6 eV too low.", "In r²SCAN another spin lay about as low at a charge of −2. The hybrid may not have been run with that spin, so such a charge may be more stable than it seems here.", "HSE06 often makes so wide a gap too narrow, by a few tenths of an eV or, in the widest, by over 2 eV, so levels may lie further from one edge or both than is given, and one just inside the true gap may be missed.", "This defect has no settled list of stable charges in HSE06, so the functionals aren't compared on those, or on whether it has donor or acceptor levels. Of the levels that can be compared, (+3/+2) differs most: r²SCAN and HSE06 put it 62% and 60% of the way up their gaps, and differ by 2% of the gap. Levels that aren't settled in HSE06 are left out of this comparison, and the functionals may differ more on those. These results aren't independent: the hybrid starts from r²SCAN's structures and spins and tries no other charge, and r²SCAN takes HSE06's band edges. The defect wasn't calculated in DD-RSH-CAM.", "Across a series of dopants on La's site in this crystal, r²SCAN and HSE06 mostly agree on the trend of the levels that both give as values. Among 10 dopants, 46 pairs of those levels have the same charges and lie at least 5% of the gap apart in some functional, and both put 45 of these pairs in the same order. That leaves out any level that one of them doesn't settle, on which they may agree less. On whether a dopant can turn positive, negative, both or neither anywhere in the gap, they agree for 9 of the 9 whose stable charges both give. DD-RSH-CAM has too few of those levels to be compared."]}, "run_times": {"this_property": ["Our DFT code, r²SCAN single point (5 atoms, 144 k-points): 5 s on 4 vCPUs (AMD EPYC).", "Our DFT code, HSE06 single point with band energies (5 atoms, 75 k-points, bands at 7 k-points): 27 s on 16 vCPUs (AMD EPYC).", "Our DFT code, r²SCAN single point with band energies (5 atoms, 288 k-points, bands at 4 k-points): 5 s on 4 vCPUs (AMD EPYC).", "Our DFT code, r²SCAN DFPT Γ-point phonons, permittivity and Born charges with their ground state (5 atoms, 144 k-points, further k-points of its own for the field's response): 17 s on 4 vCPUs (AMD EPYC).", "pydefect, finite-size charge corrections, 58 runs: 1 to 3 s each on 4 vCPUs, summing to 2.5 min.", "Its runs, timed or not, include those on the perfect crystal, and the semilocal search for the defect's structures."]}}